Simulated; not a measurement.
{"formula": "SnGeS3", "space_group": "P2_1/c", "property": "point defect", "of": {"defect": "Pr on Sn's site"}, "method": {"name": "HSE06 supercell at one k-point, with the atoms held where r²SCAN+rVV10 left them after a search in PBEsol, and corrected for its size, with the 4f electrons of Pr held in the core, as many as Pr³⁺ has", "program": "VASP 6.6.1, with our DFT code for the band gap and the permittivities, and pydefect 0.10.1 for the correction", "known_error": "This sort of defect wasn't checked systematically, but donors' levels deeper than 0.1 eV were 0.3 eV from measured ones on average, and anion vacancies' 0.5 eV; any level at which the 4f shell of Pr gains or loses an electron is missing, and so is any charge that needs one."}, "notes": ["Charges from +1 to −3 were calculated, in a supercell of 60 atoms whose images lie 10.1 Å apart. There, at one mean-value k-point, away from Γ, VASP relaxed 19 defect structures with PBEsol, and then, with r²SCAN+rVV10, the best at each charge that the defect held. A relaxation stops, often at its first step in the second functional, once it is predicted to gain under 4 meV more in the first or 8 meV in the second, and that gain is counted. One that runs out of steps may have up to 50 meV left. The size correction (after Kumagai and Oba) uses a static permittivity of 9 to 57 by axis.", "VASP then ran HSE06 on six of the defect's structures and on the perfect cell, with the atoms held. Those are the states that were stable in r²SCAN or might become so, and the hybrid hasn't tested any other charge. The valence-band top is the perfect cell's highest level, moved by r²SCAN's step from its k-point to the true top, and the gap of 2.2 eV is HSE06's by our DFT code. These values leave out spin–orbit coupling, which hardly changes the ground state's gap.", "The 4f electrons of Pr are held in the core, so any band edge, level or trapping that they would bring is left out.", "This Pr has its usual valence at a charge of +1, so at −1 and −3 the last electrons may be trapped on the host's atoms beside it. Only the nearest neighbours are listed, so longer bonds may be left out.", "The remaining notes are on the crystal's structure and ground state.", "The gap in r²SCAN+rVV10 is typically 20 to 30% too narrow, by our tests."], "caution": "The crystal's structure or ground state is in some doubt; see the notes after the results.", "structure": {"cell": {"a": 7.312, "b": 10.14, "c": 6.849, "beta": 105.2}, "sites": [["Sn", "4e", 0.1234, 0.0802, 0.2743], ["Ge", "4e", 0.3177, 0.7093, 0.4966], ["S", "4e", 0.0529, 0.6769, 0.9196], ["S", "4e", 0.2225, 0.5054, 0.415], ["S", "4e", 0.4907, 0.2159, 0.6873]], "relaxed_in": "r²SCAN+rVV10", "starting_structure": "a measured one from the Crystallography Open Database"}, "values": {"host_band_gap_eV": 2.17, "stable_charges": [1, -1, -3], "transition_levels": [{"charges": "+1/-1", "above_valence_band_eV": 1.23, "below_conduction_band_eV": 0.94}, {"charges": "-1/-3", "above_valence_band_eV": null, "below_conduction_band_eV": null}]}, "ground_state": {"method": "r²SCAN+rVV10", "program": "our DFT code", "energy_above_hull_meV_per_atom": 0, "magnetic_order": "none"}, "notes_on_the_results": {"notes": ["As the Fermi level rises through the gap, the defect's charge goes from +1 to −1, then −3. (+1/−1) lies 1.23 eV above the valence-band top and 0.94 eV below the conduction-band bottom. It takes more than one electron at once (negative U), and there the charge 0 lies 0.38 eV higher.", "At a charge of +1, it has 7 S at 2.90 to 3.28 Å, where Sn had 5 S at 2.63 to 2.93 Å, and lies 0.3 Å off the site. At a charge of −1, it has 7 S at 2.75 to 3.18 Å, where Sn had 5 S at 2.63 to 2.93 Å, and lies 0.3 Å off the site, and one S atom has moved 0.8 Å towards the defect's site. At a charge of −3, it has 7 S at 2.64 to 3.09 Å, where Sn had 5 S at 2.63 to 2.93 Å, and lies 0.3 Å off the site, and one S atom has moved 1.2 Å towards the defect's site.", "Where this defect's charge is −2 or −3, an atom has left its site, or a carrier lies some way off, so the defect has no clear centre. The size correction's point charge is then put at whichever of several places, among the defect's parts, makes the correction largest. One point charge describes so extended a defect only roughly, so those energies and their levels are less sure.", "At one or more charges, the potentials at the distant atoms, on which the correction for the supercell's size is aligned, disagree among themselves. So that correction is unusually uncertain there, and the values that it's likeliest to spoil aren't given.", "The remaining notes are on the crystal's structure and ground state.", "Learned potentials relaxed some other structures of this formula and put them higher, and DFT didn't calculate them, so one may still be lower."]}, "run_times": {"this_property": ["Our DFT code, r²SCAN single point (20 atoms, 20 k-points): 8 s on 4 vCPUs (AMD EPYC).", "Our DFT code, r²SCAN single point (20 atoms, 90 k-points): 15 s on 16 vCPUs (AMD EPYC).", "Our DFT code, r²SCAN single point with band energies, 2 runs (20 atoms, 20 k-points): 9 s (bands at 30 k-points) and 16 s (bands at 78 k-points) on 16 vCPUs (AMD EPYC).", "Our DFT code, r²SCAN single point with band energies (20 atoms, 20 k-points, bands at 10 k-points): 10 s on 4 vCPUs (AMD EPYC).", "Our DFT code, HSE06 single point with band energies (20 atoms, 24 k-points, bands at 2 k-points): 2.1 min on 32 vCPUs (AMD EPYC).", "Our DFT code, r²SCAN single point with band energies (20 atoms, 40 k-points, bands at 4 k-points): 20 s on 4 vCPUs (AMD EPYC).", "Our DFT code, r²SCAN DFPT Γ-point phonons, permittivity and Born charges with their ground state (20 atoms, 32 k-points, further k-points of its own for the field's response): 88 s on 16 vCPUs (AMD EPYC).", "Our DFT code, r²SCAN DFPT Γ-point phonons with their ground state (20 atoms, 120 k-points): 2.5 min on 16 vCPUs (AMD EPYC).", "pydefect, finite-size charge corrections, 30 runs: 2 to 5 s each on 4 vCPUs (AMD EPYC), summing to 1.8 min.", "Its runs, timed or not, include those on the perfect crystal, and the semilocal search for the defect's structures."]}}